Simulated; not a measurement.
{"formula": "BaAuAs", "space_group": "P6_3/mmc", "property": "Bader charges", "method": {"name": "r²SCAN+rVV10, with Bader's analysis of the density", "program": "our DFT code", "known_error": "In our tests on over 100 crystals, our DFT code's and VASP's mean charges of an element differed by 0.01 e in the median, and by about 0.3 e at most, in perchlorates, where our DFT code's match a calculation with all the electrons."}, "notes": ["A Bader charge is not an oxidation state: in a salt it's usually smaller, and in an alloy it also counts how the atoms share the space.", "Our own script averages the atoms' charges, and gives any maximum of the density on a bond between two like atoms of a non-metal or metalloid to those atoms.", "Electrons between the atoms, as in an electride, count as an atom's unless the density has a maximum there.", "The values leave out spin–orbit coupling."], "values": {"mean_charges_e": {"Ba": 1.37, "Au": -0.62, "As": -0.74}, "mean_basin_volumes_Å3": {"Ba": 26.1, "Au": 27.5, "As": 27.5}}, "structure": {"cell": {"a": 4.552, "c": 9.031}, "sites": [["Ba", "2a", 0, 0, 0], ["Au", "2c", "1/3", "2/3", 0.25], ["As", "2d", "1/3", "2/3", 0.75]], "relaxed_in": "r²SCAN+rVV10", "starting_structure": "a calculated one from the Materials Project"}, "ground_state": {"method": "r²SCAN+rVV10", "program": "our DFT code", "energy_above_hull_meV_per_atom": 0, "magnetic_order": "none"}, "run_times": {"this_property": ["Our DFT code, r²SCAN+rVV10 single point with Bader charges (6 atoms, 726 k-points): 9 s on 4 vCPUs (AMD EPYC)."]}}